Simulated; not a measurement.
{"series": "dissociative adsorption, as the crystal changes (reaction: SiH₄(g) → SiH₃* + H*; face: (10-10); cover of the other sites: none; site: two bonded surface atoms)", "what_changes": "the crystal", "about": "These values are gathered from the members' own records, and the series may have further members that aren't given here. A pair of members is compared in the methods that have both. The methods disagree on it if two put it in opposite orders, each by more than any stated margin, and it's otherwise too close to tell if one is within that margin. Signs are counted likewise. A percentage is null where the mean size is within the margin. Agreement between methods doesn't show that they're right.", "quantities": [{"quantity": "the barrier from the lowest earlier minimum on the surface to the saddle, in eV", "methods_and_checks": ["Plane-wave PAW DFT on slabs in the DFT code, with no zero-point terms. A learned potential proposed the structures, r²SCAN+rVV10 converged them, and any other method is a single point on those. This sort of step missed our check against measurements. Against 3 measured activation energies of hydrides' and HCl's sticking on Si(001) and Ge(001), with zero-point terms added and the lowest of our mechanisms for each, r²SCAN+rVV10 was off by 0.33 eV on average (98% of their mean size), and too low in each. On the same structures the error was 0.26 eV (77%) in HSE06-D3(BJ), 0.21 eV (62%) in rev-vdW-DF2, 0.19 eV (57%) in RPBE. An apparent activation energy of sticking is only a rough measure of the saddle's energy from the gas. RPBE has no dispersion term, so can put a state that dispersion binds, as it does a large adsorbed molecule, far too high. The methods' agreement is therefore also counted without it."], "members": [{"member": "AlN, at two bonded surface atoms (bare Al and bare N)", "r²SCAN+rVV10": 0.03, "HSE06-D3(BJ)": -0.01, "rev-vdW-DF2": 0.06, "RPBE": 0.1, "ωB97M-V": 0.05}, {"member": "GaN, at two bonded surface atoms (bare Ga and bare N)", "r²SCAN+rVV10": 0.19, "HSE06-D3(BJ)": 0.13, "rev-vdW-DF2": 0.24, "RPBE": 0.26, "ωB97M-V": 0.2}, {"member": "InN, at two bonded surface atoms (bare In and bare N)", "r²SCAN+rVV10": 0.2, "HSE06-D3(BJ)": 0.15, "rev-vdW-DF2": 0.23, "RPBE": 0.21}], "agreement": {"margin": 0.03, "all methods but RPBE": {"on_each_member's_sign": {"agree": 2, "disagree": 0, "too_close_to_tell": 1}, "on_each_pair's_order": {"agree": 2, "disagree": 0, "too_close_to_tell": 1}}, "all methods": {"on_each_member's_sign": {"agree": 2, "disagree": 0, "too_close_to_tell": 1}, "on_each_pair's_order": {"agree": 2, "disagree": 0, "too_close_to_tell": 1}}, "HSE06-D3(BJ) against r²SCAN+rVV10": {"on_each_member's_sign": {"agree": 2, "disagree": 0, "too_close_to_tell": 1}, "on_each_pair's_order": {"agree": 2, "disagree": 0, "too_close_to_tell": 1}, "mean_difference": -0.05, "mean_absolute_difference_as_percent_of_the_mean_size": 35.7, "mean_absolute_difference_in_changes_between_members_as_percent_of_their_mean_size": 11.8}, "rev-vdW-DF2 against r²SCAN+rVV10": {"on_each_member's_sign": {"agree": 2, "disagree": 0, "too_close_to_tell": 1}, "on_each_pair's_order": {"agree": 2, "disagree": 0, "too_close_to_tell": 1}, "mean_difference": 0.0367, "mean_absolute_difference_as_percent_of_the_mean_size": 26.2, "mean_absolute_difference_in_changes_between_members_as_percent_of_their_mean_size": 11.8}, "ωB97M-V against r²SCAN+rVV10": {"on_each_member's_sign": {"agree": 1, "disagree": 0, "too_close_to_tell": 1}, "on_each_pair's_order": {"agree": 1, "disagree": 0}, "mean_difference": 0.015, "mean_absolute_difference_as_percent_of_the_mean_size": 13.6, "mean_absolute_difference_in_changes_between_members_as_percent_of_their_mean_size": 6.2}, "RPBE against r²SCAN+rVV10": {"on_each_member's_sign": {"agree": 2, "disagree": 0, "too_close_to_tell": 1}, "on_each_pair's_order": {"agree": 2, "disagree": 0, "too_close_to_tell": 1}, "mean_difference": 0.05, "mean_absolute_difference_as_percent_of_the_mean_size": 35.7, "mean_absolute_difference_in_changes_between_members_as_percent_of_their_mean_size": 35.3}}}, {"quantity": "the largest rise on the whole way from the reactants to the products, any desorption included, in eV", "methods_and_checks": ["Plane-wave PAW DFT on slabs in the DFT code, with no zero-point terms. A learned potential proposed the structures, r²SCAN+rVV10 converged them, and any other method is a single point on those. This sort of step missed our check against measurements. Against 3 measured activation energies of hydrides' and HCl's sticking on Si(001) and Ge(001), with zero-point terms added and the lowest of our mechanisms for each, r²SCAN+rVV10 was off by 0.33 eV on average (98% of their mean size), and too low in each. On the same structures the error was 0.26 eV (77%) in HSE06-D3(BJ), 0.21 eV (62%) in rev-vdW-DF2, 0.19 eV (57%) in RPBE. An apparent activation energy of sticking is only a rough measure of the saddle's energy from the gas. RPBE has no dispersion term, so can put a state that dispersion binds, as it does a large adsorbed molecule, far too high. The methods' agreement is therefore also counted without it."], "members": [{"member": "AlN, at two bonded surface atoms (bare Al and bare N)", "r²SCAN+rVV10": 0.03, "HSE06-D3(BJ)": -0.01, "rev-vdW-DF2": 0.06, "RPBE": 0.1, "ωB97M-V": 0.05}, {"member": "GaN, at two bonded surface atoms (bare Ga and bare N)", "r²SCAN+rVV10": 0.19, "HSE06-D3(BJ)": 0.13, "rev-vdW-DF2": 0.24, "RPBE": 0.31, "ωB97M-V": 0.2}, {"member": "InN, at two bonded surface atoms (bare In and bare N)", "r²SCAN+rVV10": 0.2, "HSE06-D3(BJ)": 0.15, "rev-vdW-DF2": 0.23, "RPBE": 0.28}], "agreement": {"margin": 0.03, "all methods but RPBE": {"on_each_member's_sign": {"agree": 2, "disagree": 0, "too_close_to_tell": 1}, "on_each_pair's_order": {"agree": 2, "disagree": 0, "too_close_to_tell": 1}}, "all methods": {"on_each_member's_sign": {"agree": 2, "disagree": 0, "too_close_to_tell": 1}, "on_each_pair's_order": {"agree": 2, "disagree": 0, "too_close_to_tell": 1}}, "HSE06-D3(BJ) against r²SCAN+rVV10": {"on_each_member's_sign": {"agree": 2, "disagree": 0, "too_close_to_tell": 1}, "on_each_pair's_order": {"agree": 2, "disagree": 0, "too_close_to_tell": 1}, "mean_difference": -0.05, "mean_absolute_difference_as_percent_of_the_mean_size": 35.7, "mean_absolute_difference_in_changes_between_members_as_percent_of_their_mean_size": 11.8}, "rev-vdW-DF2 against r²SCAN+rVV10": {"on_each_member's_sign": {"agree": 2, "disagree": 0, "too_close_to_tell": 1}, "on_each_pair's_order": {"agree": 2, "disagree": 0, "too_close_to_tell": 1}, "mean_difference": 0.0367, "mean_absolute_difference_as_percent_of_the_mean_size": 26.2, "mean_absolute_difference_in_changes_between_members_as_percent_of_their_mean_size": 11.8}, "ωB97M-V against r²SCAN+rVV10": {"on_each_member's_sign": {"agree": 1, "disagree": 0, "too_close_to_tell": 1}, "on_each_pair's_order": {"agree": 1, "disagree": 0}, "mean_difference": 0.015, "mean_absolute_difference_as_percent_of_the_mean_size": 13.6, "mean_absolute_difference_in_changes_between_members_as_percent_of_their_mean_size": 6.2}, "RPBE against r²SCAN+rVV10": {"on_each_member's_sign": {"agree": 2, "disagree": 0, "too_close_to_tell": 1}, "on_each_pair's_order": {"agree": 2, "disagree": 0, "too_close_to_tell": 1}, "mean_difference": 0.09, "mean_absolute_difference_as_percent_of_the_mean_size": 64.3, "mean_absolute_difference_in_changes_between_members_as_percent_of_their_mean_size": 29.4}}}, {"quantity": "the saddle's energy from the gas, in eV", "methods_and_checks": ["Plane-wave PAW DFT on slabs in the DFT code, with no zero-point terms. A learned potential proposed the structures, r²SCAN+rVV10 converged them, and any other method is a single point on those. This sort of step missed our check against measurements. Against 3 measured activation energies of hydrides' and HCl's sticking on Si(001) and Ge(001), with zero-point terms added and the lowest of our mechanisms for each, r²SCAN+rVV10 was off by 0.33 eV on average (98% of their mean size), and too low in each. On the same structures the error was 0.26 eV (77%) in HSE06-D3(BJ), 0.21 eV (62%) in rev-vdW-DF2, 0.19 eV (57%) in RPBE. An apparent activation energy of sticking is only a rough measure of the saddle's energy from the gas. RPBE has no dispersion term, so can put a state that dispersion binds, as it does a large adsorbed molecule, far too high. The methods' agreement is therefore also counted without it."], "members": [{"member": "AlN, at two bonded surface atoms (bare Al and bare N)", "r²SCAN+rVV10": -0.51, "HSE06-D3(BJ)": -0.68, "rev-vdW-DF2": -0.41, "RPBE": 0.03, "ωB97M-V": -0.5}, {"member": "GaN, at two bonded surface atoms (bare Ga and bare N)", "r²SCAN+rVV10": -0.29, "HSE06-D3(BJ)": -0.44, "rev-vdW-DF2": -0.16, "RPBE": 0.31, "ωB97M-V": -0.29}, {"member": "InN, at two bonded surface atoms (bare In and bare N)", "r²SCAN+rVV10": -0.27, "HSE06-D3(BJ)": -0.42, "rev-vdW-DF2": -0.14, "RPBE": 0.28}], "agreement": {"margin": 0.03, "all methods but RPBE": {"on_each_member's_sign": {"agree": 3, "disagree": 0}, "on_each_pair's_order": {"agree": 2, "disagree": 0, "too_close_to_tell": 1}}, "all methods": {"on_each_member's_sign": {"agree": 0, "disagree": 2, "too_close_to_tell": 1}, "on_each_pair's_order": {"agree": 2, "disagree": 0, "too_close_to_tell": 1}}, "HSE06-D3(BJ) against r²SCAN+rVV10": {"on_each_member's_sign": {"agree": 3, "disagree": 0}, "on_each_pair's_order": {"agree": 2, "disagree": 0, "too_close_to_tell": 1}, "mean_difference": -0.157, "mean_absolute_difference_as_percent_of_the_mean_size": 43.9, "mean_absolute_difference_in_changes_between_members_as_percent_of_their_mean_size": 8.3}, "rev-vdW-DF2 against r²SCAN+rVV10": {"on_each_member's_sign": {"agree": 3, "disagree": 0}, "on_each_pair's_order": {"agree": 2, "disagree": 0, "too_close_to_tell": 1}, "mean_difference": 0.12, "mean_absolute_difference_as_percent_of_the_mean_size": 33.6, "mean_absolute_difference_in_changes_between_members_as_percent_of_their_mean_size": 12.5}, "ωB97M-V against r²SCAN+rVV10": {"on_each_member's_sign": {"agree": 2, "disagree": 0}, "on_each_pair's_order": {"agree": 1, "disagree": 0}, "mean_difference": 0.005, "mean_absolute_difference_as_percent_of_the_mean_size": 1.3, "mean_absolute_difference_in_changes_between_members_as_percent_of_their_mean_size": 4.5}, "RPBE against r²SCAN+rVV10": {"on_each_member's_sign": {"agree": 0, "disagree": 2, "too_close_to_tell": 1}, "on_each_pair's_order": {"agree": 2, "disagree": 0, "too_close_to_tell": 1}, "mean_difference": 0.563, "mean_absolute_difference_as_percent_of_the_mean_size": 157.9, "mean_absolute_difference_in_changes_between_members_as_percent_of_their_mean_size": 25.0}}}, {"quantity": "the adsorption energy, in eV", "methods_and_checks": ["Plane-wave PAW DFT on slabs in the DFT code, with no zero-point terms. A learned potential proposed the structures, r²SCAN+rVV10 converged them, and any other method is a single point on those. This sort of step missed our check against measurements. Against 3 measured activation energies of hydrides' and HCl's sticking on Si(001) and Ge(001), with zero-point terms added and the lowest of our mechanisms for each, r²SCAN+rVV10 was off by 0.33 eV on average (98% of their mean size), and too low in each. On the same structures the error was 0.26 eV (77%) in HSE06-D3(BJ), 0.21 eV (62%) in rev-vdW-DF2, 0.19 eV (57%) in RPBE. An apparent activation energy of sticking is only a rough measure of the saddle's energy from the gas. RPBE has no dispersion term, so can put a state that dispersion binds, as it does a large adsorbed molecule, far too high. The methods' agreement is therefore also counted without it."], "members": [{"member": "AlN, at two bonded surface atoms (bare Al and bare N)", "r²SCAN+rVV10": -0.54, "HSE06-D3(BJ)": -0.67, "rev-vdW-DF2": -0.47, "RPBE": -0.07, "ωB97M-V": -0.55}, {"member": "GaN, at two bonded surface atoms (bare Ga and bare N)", "r²SCAN+rVV10": -0.49, "HSE06-D3(BJ)": -0.57, "rev-vdW-DF2": -0.41, "RPBE": 0.05, "ωB97M-V": -0.49}, {"member": "InN, at two bonded surface atoms (bare In and bare N)", "r²SCAN+rVV10": -0.47, "HSE06-D3(BJ)": -0.56, "rev-vdW-DF2": -0.37, "RPBE": 0.07}], "agreement": {"margin": 0.03, "all methods but RPBE": {"on_each_member's_sign": {"agree": 3, "disagree": 0}, "on_each_pair's_order": {"agree": 2, "disagree": 0, "too_close_to_tell": 1}}, "all methods": {"on_each_member's_sign": {"agree": 1, "disagree": 2}, "on_each_pair's_order": {"agree": 2, "disagree": 0, "too_close_to_tell": 1}}, "HSE06-D3(BJ) against r²SCAN+rVV10": {"on_each_member's_sign": {"agree": 3, "disagree": 0}, "on_each_pair's_order": {"agree": 2, "disagree": 0, "too_close_to_tell": 1}, "mean_difference": -0.1, "mean_absolute_difference_as_percent_of_the_mean_size": 20.0, "mean_absolute_difference_in_changes_between_members_as_percent_of_their_mean_size": 71.4}, "rev-vdW-DF2 against r²SCAN+rVV10": {"on_each_member's_sign": {"agree": 3, "disagree": 0}, "on_each_pair's_order": {"agree": 2, "disagree": 0, "too_close_to_tell": 1}, "mean_difference": 0.0833, "mean_absolute_difference_as_percent_of_the_mean_size": 16.7, "mean_absolute_difference_in_changes_between_members_as_percent_of_their_mean_size": 42.9}, "ωB97M-V against r²SCAN+rVV10": {"on_each_member's_sign": {"agree": 2, "disagree": 0}, "on_each_pair's_order": {"agree": 1, "disagree": 0}, "mean_difference": -0.005, "mean_absolute_difference_as_percent_of_the_mean_size": 1.0, "mean_absolute_difference_in_changes_between_members_as_percent_of_their_mean_size": 20.0}, "RPBE against r²SCAN+rVV10": {"on_each_member's_sign": {"agree": 1, "disagree": 2}, "on_each_pair's_order": {"agree": 2, "disagree": 0, "too_close_to_tell": 1}, "mean_difference": 0.517, "mean_absolute_difference_as_percent_of_the_mean_size": 103.3, "mean_absolute_difference_in_changes_between_members_as_percent_of_their_mean_size": 100.0}}}, {"quantity": "the reaction energy, in eV", "methods_and_checks": ["Plane-wave PAW DFT on slabs in the DFT code, with no zero-point terms. A learned potential proposed the structures, r²SCAN+rVV10 converged them, and any other method is a single point on those. This sort of step missed our check against measurements. Against 3 measured activation energies of hydrides' and HCl's sticking on Si(001) and Ge(001), with zero-point terms added and the lowest of our mechanisms for each, r²SCAN+rVV10 was off by 0.33 eV on average (98% of their mean size), and too low in each. On the same structures the error was 0.26 eV (77%) in HSE06-D3(BJ), 0.21 eV (62%) in rev-vdW-DF2, 0.19 eV (57%) in RPBE. An apparent activation energy of sticking is only a rough measure of the saddle's energy from the gas. RPBE has no dispersion term, so can put a state that dispersion binds, as it does a large adsorbed molecule, far too high. The methods' agreement is therefore also counted without it."], "members": [{"member": "AlN, at two bonded surface atoms (bare Al and bare N)", "r²SCAN+rVV10": -2.58, "HSE06-D3(BJ)": -2.77, "rev-vdW-DF2": -2.38, "RPBE": -1.75, "ωB97M-V": -2.61}, {"member": "GaN, at two bonded surface atoms (bare Ga and bare N)", "r²SCAN+rVV10": -2.53, "HSE06-D3(BJ)": -2.66, "rev-vdW-DF2": -2.28, "RPBE": -1.61, "ωB97M-V": -2.6}, {"member": "InN, at two bonded surface atoms (bare In and bare N)", "r²SCAN+rVV10": -2.64, "HSE06-D3(BJ)": -2.79, "rev-vdW-DF2": -2.33, "RPBE": -1.73}], "agreement": {"margin": 0.03, "all methods but RPBE": {"on_each_member's_sign": {"agree": 3, "disagree": 0}, "on_each_pair's_order": {"agree": 1, "disagree": 1, "too_close_to_tell": 1}}, "all methods": {"on_each_member's_sign": {"agree": 3, "disagree": 0}, "on_each_pair's_order": {"agree": 1, "disagree": 1, "too_close_to_tell": 1}}, "HSE06-D3(BJ) against r²SCAN+rVV10": {"on_each_member's_sign": {"agree": 3, "disagree": 0}, "on_each_pair's_order": {"agree": 2, "disagree": 0, "too_close_to_tell": 1}, "mean_difference": -0.157, "mean_absolute_difference_as_percent_of_the_mean_size": 6.1, "mean_absolute_difference_in_changes_between_members_as_percent_of_their_mean_size": 54.5}, "rev-vdW-DF2 against r²SCAN+rVV10": {"on_each_member's_sign": {"agree": 3, "disagree": 0}, "on_each_pair's_order": {"agree": 2, "disagree": 1}, "mean_difference": 0.253, "mean_absolute_difference_as_percent_of_the_mean_size": 9.8, "mean_absolute_difference_in_changes_between_members_as_percent_of_their_mean_size": 100.0}, "ωB97M-V against r²SCAN+rVV10": {"on_each_member's_sign": {"agree": 2, "disagree": 0}, "on_each_pair's_order": {"agree": 0, "disagree": 0, "too_close_to_tell": 1}, "mean_difference": -0.05, "mean_absolute_difference_as_percent_of_the_mean_size": 2.0, "mean_absolute_difference_in_changes_between_members_as_percent_of_their_mean_size": 80.0}, "RPBE against r²SCAN+rVV10": {"on_each_member's_sign": {"agree": 3, "disagree": 0}, "on_each_pair's_order": {"agree": 2, "disagree": 0, "too_close_to_tell": 1}, "mean_difference": 0.887, "mean_absolute_difference_as_percent_of_the_mean_size": 34.3, "mean_absolute_difference_in_changes_between_members_as_percent_of_their_mean_size": 81.8}}}]}